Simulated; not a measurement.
{"formula": "Pd7Pt5", "space_group": "Cm", "property": "orbital make-up of the electronic states", "method": {"name": "r²SCAN, with Löwdin's projections of the states", "program": "our DFT code", "known_error": "In our tests on 61 crystals, our DFT code and VASP agreed within 0.05 eV on a centre and 1 point on a share nine times in ten, but another choice of orbitals often changes a share by 10 to 60% of itself, and typically moves a centre by 0.1 eV, or by 0.3 for an early metal's d and 0.7 for a metal's p."}, "notes": ["Our DFT code projects the states on free atoms' orbitals, made orthogonal by Löwdin's method, and our own script averages over energy, so counts and shares are approximate.", "A shell's centre is the mean energy of the middle 80% of its filled states, over all its element's atoms, and its marks are the means around their 10% and 90% points. Its count includes its share of the bonds, so a formally empty shell has one too.", "Energies are from the Fermi level, and states are counted down to −12 eV. A shell may have gaps between its marks, so its centre is a mean and needn't be a level. Weight in a distant band can pull a mark far out, and the centre too.", "Densities of states are of both spins, and are converged to about 5%, except beside narrow peaks and in dips. Those at the Fermi level are averaged over about 0.1 eV, so beside a steep edge they take in its tail.", "The rest of the states lies in shells that aren't named, such as most elements' outer s, or in no orbital, as between the atoms. Most metals' empty p shells aren't projected on, so their neighbours' counts and shares take in part of that weight.", "These states are calculated without spin–orbit coupling, which would split Pt 5d."], "caution": "The crystal's structure or ground state is in some doubt; see the notes after the results.", "values": {"filled_shells": {"Pd 4d": {"electrons_per_atom": 9.2, "centre_eV": -2.73, "lower_mark_eV": -5.1, "upper_mark_eV": -0.6}, "Pt 5d": {"electrons_per_atom": 8.9, "centre_eV": -3.18, "lower_mark_eV": -5.6, "upper_mark_eV": -0.6}}, "states_at_the_fermi_level_per_eV_per_atom": 1.48, "mean_states_per_eV_per_atom_in_ranges_from_the_fermi_level": {"−1.5 to 0 eV": 1.56, "−0.3 to 0 eV": 1.67, "0 to 0.3 eV": 1.25, "0 to 1.5 eV": 0.52}, "shares_at_the_fermi_level_percent": {"Pd 4d": 53, "Pt 5d": 43, "the rest": 5}, "states_at_the_fermi_level_per_eV_per_atom_of_its_element": {"Pd 4d": 1.33, "Pt 5d": 1.52}}, "structure": {"cell": {"a": 11.791, "b": 3.915, "c": 8.766, "beta": 116.65}, "sites": [["Pd", "2a", 0, 0, 0], ["Pd", "2a", 0.0828, 0, 0.7505], ["Pd", "2a", 0.1663, 0, 0.5013], ["Pd", "2a", 0.2498, 0, 0.2514], ["Pd", "2a", 0.4166, 0, 0.75], ["Pd", "2a", 0.5, 0, 0.5003], ["Pd", "2a", 0.8321, 0, 0.5006], ["Pt", "2a", 0.3332, 0, 0.0002], ["Pt", "2a", 0.5829, 0, 0.2501], ["Pt", "2a", 0.6665, 0, 0.0011], ["Pt", "2a", 0.7495, 0, 0.7513], ["Pt", "2a", 0.9162, 0, 0.2502]], "relaxed_in": "r²SCAN", "starting_structure": "a calculated one from the Alexandria database"}, "ground_state": {"method": "r²SCAN", "program": "our DFT code", "energy_above_hull_meV_per_atom": 15, "magnetic_order": "ferromagnetic"}, "notes_on_the_results": {"notes": ["Within 1.5 eV of the Fermi level the density of states, per eV and atom and averaged over about 0.1 eV, is highest (1.88) at −0.35 eV. Within 1.5 eV of the Fermi level it is lowest (0.24) at +1.40 eV.", "The remaining notes are on the crystal's structure and ground state.", "DFT often gives a metal weak moments that the real one lacks, so this one's may not be real.", "The moments vanish in a run with spin–orbit coupling, so the magnetic order that is given may exist only without it."]}, "run_times": {"this_property": ["Our DFT code, r²SCAN single point with density of states (12 atoms, 10×10×10 k-mesh, 19×19×19 k-mesh for the density of states, spin-polarised): 14 min on 16 vCPUs (AMD EPYC)."]}}